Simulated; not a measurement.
{"formula": "K2ZnH4", "space_group": "Pnma", "property": "relaxed structure and formation energy", "method": {"name": "r²SCAN", "program": "dft", "known_error": "On compounds other than oxides and halides in our tests, it missed measured formation enthalpies by 0.06 eV per atom and volumes by 1.6% on average. Its competing phases and elements may have used one too. Put on one zero, their energies agreed within 0.13 meV per atom in nine of ten, but about one magnetic run in fifty ended in another state."}, "notes": ["A learned potential took the relaxation's first steps, and DFT finished it. No distortion of lower symmetry was looked for, except any that an order of spins or orbitals brings, so the crystal may be unstable against one.", "The hull is built from a list of measured and predicted phases of these elements, in the same method. Most of those were relaxed by a learned potential and then loosely by DFT, which in a few left the potential's cell as it was.", "The formation energy leaves out zero-point energy, which matters with so much hydrogen.", "A label such as K1 counts that element's sites, in the structure's order.", "The formation energy is relative to bcc K, hcp Zn and H₂ molecules.", "The gap in r²SCAN is typically 20 to 30% too narrow, by our tests."], "structure": {"cell": {"a": 7.74, "b": 5.769, "c": 10.156}, "sites": [["K", "4c", 0.0159, 0.25, 0.186], ["K", "4c", 0.3411, 0.25, 0.9064], ["Zn", "4c", 0.2621, 0.25, 0.5813], ["H", "4c", 0.194, 0.25, 0.4276], ["H", "4c", 0.4729, 0.25, 0.5906], ["H", "8d", 0.1842, 0.0181, 0.6534]], "relaxed_in": "r²SCAN", "before_relaxation": {"source": "a calculated one from the Materials Project", "space_group": "Pnma", "cell": {"a": 7.727, "b": 5.78, "c": 10.188}, "sites": [["K", "4c", 0.0136, 0.25, 0.1873], ["K", "4c", 0.3407, 0.25, 0.9084], ["Zn", "4c", 0.2644, 0.25, 0.5818], ["H", "4c", 0.1923, 0.25, 0.4291], ["H", "4c", 0.4758, 0.25, 0.5877], ["H", "8d", 0.1875, 0.018, 0.6543]]}}, "values": {"formation_energy_eV_per_atom": -0.327, "energy_above_hull_meV_per_atom": 0, "cohesive_energy_eV_per_atom": 2.11, "band_gap_eV": 4.65, "gap_is_direct": false, "least_direct_gap_eV": 4.7, "density_g_per_cm3": 2.16, "volume_Å3_per_atom": 16.2, "magnetic_order": "none", "dimensions_of_bonding": 3, "is_polar": false, "nearest_neighbours_Å": {"Zn–H": 1.63, "K–H": 2.73}, "neighbours": {"K1": "9 H at 2.73 to 3.04 Å", "K2": "11 H at 2.85 to 3.37 Å and 2 Zn at 3.26 and 3.36 Å (Zn–K–Zn 103°)", "Zn": "4 H (1 at 1.63, 2 at 1.64 and 1 at 1.65 Å) [ZnH₄ tetrahedron]", "H1": "1 Zn at 1.65 Å and 5 K at 2.75 to 3.21 Å", "H2": "1 Zn at 1.63 Å and 5 K at 2.83 to 3.37 Å", "H3": "1 Zn at 1.64 Å and 5 K at 2.73 to 3.14 Å"}, "shortest_distances_of_other_pairs_Å": {"K–K": 3.79}, "lowest_mixture_of_other_formulas": [{"formula": "K3ZnH5", "space_group": "I4/mcm", "share_of_atoms": 0.846, "formation_energy_eV_per_atom": -0.32, "structure_is_from": "the Materials Project"}, {"formula": "H2", "share_of_atoms": 0.102}, {"formula": "KZn13", "space_group": "Fm-3c", "share_of_atoms": 0.053, "formation_energy_eV_per_atom": -0.105, "structure_is_from": "the Materials Project"}], "energy_above_that_mixture_meV_per_atom": -51}, "notes_on_the_results": {"notes": ["Learned potentials relaxed some other structures of this formula and put them higher, and DFT didn't calculate them. The nearest is in space group I4/mmm, and is estimated to lie about 125 meV per atom higher.", "The relaxed crystal is itself among the listed phases, one from the Materials Project, and the Materials Project or the COD lists a sample in its space group.", "No moments survive from a start with parallel spins.", "The band gap is indirect, from a point near k = (0, 0.2, 0) to a point near k = (0, 0.37, 0). At their nearest, the two edges' k-points lie 0.18 Å⁻¹ apart. The least direct gap lies at a point near k = (0, 0.33, 0). Here k is in the reciprocal axes of the conventional cell."]}, "run_times": {"relaxation_and_ground_state": ["The learned potential PET-MAD, first guess at the structure, which DFT may not use (28 atoms): 14 s on 4 vCPUs (AMD EPYC).", "r²SCAN single point (28 atoms, 24 k-points, spin-polarised): 11 s on 4 vCPUs (AMD EPYC).", "r²SCAN single point (28 atoms, 90 k-points): 8 s on 16 vCPUs (AMD EPYC).", "r²SCAN relaxation (28 atoms, 24 k-points, 4 steps): 8 s on 16 vCPUs (AMD EPYC).", "r²SCAN single point with band energies, 2 runs (28 atoms, 24 k-points): 8 s (bands at 25 k-points) and 11 s (bands at 57 k-points) on 16 vCPUs (AMD EPYC).", "r²SCAN single point with band energies (28 atoms, 24 k-points, bands at 7 k-points): 7 s on 4 vCPUs (AMD EPYC).", "Together these used 11 vCPU-minutes."]}}